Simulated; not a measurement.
{"formula": "TiRu3Al2", "space_group": "P4/mmm", "property": "relaxed structure and formation energy", "method": {"name": "r²SCAN", "program": "dft", "known_error": "On alloys and other crystals with few anions or none in our tests, it missed measured formation enthalpies by 0.05 eV per atom and volumes by 1.5% on average. Its competing phases and elements may have used any of our builds. Put on one zero, their energies agreed within 0.13 meV per atom in nine of ten, but about one magnetic run in fifty ended in another state."}, "notes": ["A learned potential took the relaxation's first steps, and DFT finished it. No distortion of lower symmetry was looked for, except any that an order of spins or orbitals brings, so the crystal may be unstable against one.", "The hull is built from a list of measured and predicted phases of these elements, in the same method. Most of those were relaxed by a learned potential and then loosely by DFT, which in a few left the potential's cell as it was.", "In our tests the cohesive energies of 22 transition metals missed by 0.4 eV per atom on average, and a compound carries its elements' errors in proportion.", "The states at the Fermi level are averaged over about 0.1 eV.", "A label such as Ru1 counts that element's sites, in the structure's order.", "The formation energy is relative to ω-Ti (lower in r²SCAN than its usual form), hcp Ru and fcc Al.", "Our list of phases has no other structure of this formula, so none was compared."], "structure": {"cell": {"a": 3.023, "c": 8.973}, "sites": [["Ti", "1a", 0, 0, 0], ["Ru", "1d", 0.5, 0.5, 0.5], ["Ru", "2h", 0.5, 0.5, 0.1691], ["Al", "2g", 0, 0, 0.3368]], "relaxed_in": "r²SCAN", "before_relaxation": {"source": "a calculated one from the Alexandria database", "space_group": "P4/mmm", "cell": {"a": 3.048, "c": 8.997}, "sites": [["Ti", "1a", 0, 0, 0], ["Ru", "1d", 0.5, 0.5, 0.5], ["Ru", "2h", 0.5, 0.5, 0.1685], ["Al", "2g", 0, 0, 0.3369]]}}, "values": {"formation_energy_eV_per_atom": -0.783, "energy_above_hull_meV_per_atom": 18, "cohesive_energy_eV_per_atom": 5.91, "band_gap_eV": 0.0, "states_at_fermi_level_per_eV_per_atom": 0.69, "unenhanced_sommerfeld_coefficient_mJ_per_K2_per_mol_of_atoms": 1.62, "density_g_per_cm3": 8.2, "volume_Å3_per_atom": 13.67, "magnetic_order": "none", "dimensions_of_bonding": 3, "is_polar": false, "nearest_neighbours_Å": {"Ru–Al": 2.59, "Ti–Ru": 2.62}, "neighbours": {"Ti": "8 Ru at 2.62 Å, 2 Al at 3.02 Å and 4 Ti at 3.02 Å", "Ru1": "8 Al at 2.59 Å and 6 Ru (2 at 2.97 and 4 at 3.02 Å)", "Ru2": "4 Al at 2.61 Å, 4 Ti at 2.62 Å and 6 Ru (1 at 2.97, 4 at 3.02 and 1 at 3.03 Å)", "Al": "8 Ru (4 at 2.59 and 4 at 2.61 Å), 5 Al (1 at 2.93 and 4 at 3.02 Å) and 1 Ti at 3.02 Å"}, "lowest_mixture_of_other_formulas": [{"formula": "TiRu4Al3", "space_group": "I4/mmm", "share_of_atoms": 0.667, "formation_energy_eV_per_atom": -0.787, "structure_is_from": "Alexandria"}, {"formula": "Ru2TiAl", "space_group": "Fm-3m", "share_of_atoms": 0.333, "formation_energy_eV_per_atom": -0.829, "structure_is_from": "the Materials Project"}], "energy_above_that_mixture_meV_per_atom": 18}, "notes_on_the_results": {"notes": ["No lower state came from starting with parallel or opposed spins."]}, "run_times": {"relaxation_and_ground_state": ["The learned potential PET-MAD, first guess at the structure, which DFT may not use (6 atoms): 14 s on 4 vCPUs (AMD EPYC).", "r²SCAN single point, 12 runs: from 6 s (6 atoms, 128 k-points, spin-polarised) to 19 s (12 atoms, 200 k-points, spin-polarised, light settings) on 4 vCPUs (AMD EPYC), summing to 2.0 min.", "r²SCAN relaxation (6 atoms, 432 k-points, 5 steps): 8 s on 4 vCPUs (AMD EPYC).", "r²SCAN relaxation (6 atoms, 1,024 k-points, 5 steps): 6 s on 16 vCPUs (AMD EPYC).", "r²SCAN single point with band energies (6 atoms, 486 k-points, bands at 247 k-points): 11 s on 4 vCPUs (AMD EPYC).", "Together these used 12 vCPU-minutes."]}}